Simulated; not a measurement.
{"formula": "Co2Mn3S8", "space_group": "C2/m", "property": "magnetic ground state among collinear orders", "method": {"name": "r²SCAN", "program": "dft", "known_error": "On insulators without a U in our tests, it told rightly whether a magnet has a net moment or is an antiferromagnet in 124 of 135, missed measured ordered moments by 0.4 μB on average, and gave an order to 9 of 22 that really have none. Its competing phases and elements may have used any of our builds. Put on one zero, their energies agreed within 0.13 meV per atom in nine of ten, but about one magnetic run in fifty ended in another state."}, "notes": ["The moments are spins alone, and a site's is that within a sphere whose radius is about 0.4 of its atom's shortest bond.", "A label such as Mn1 counts that element's sites, in the structure's order."], "caution": "Some of these results are doubtful; see the notes after them.", "values": {"magnetic_order": "antiferromagnetic", "kind_of_order_is_decided_in_this_method": true, "net_moment_μB_per_formula_unit": 0.0, "site_moments_μB": {"Mn1": [4.25, -4.25], "Mn2": [2.98, -2.98], "S1": [0.06, -0.06], "S2": [0.09, -0.09], "S3": [0.05, -0.05]}, "list_of_orders": [{"order": "the ground state's order (spins opposed in none of the Mn2–Mn2 pairs at 3.34 Å, none at 3.39 Å, none of the Mn1–Mn2 pairs at 3.54 Å and all of the Mn2–Mn2 pairs at 5.82 Å)", "energy_meV_per_magnetic_atom": -15.4}, {"order": "spins opposed in none of the Mn2–Mn2 pairs at 3.34 Å, all at 3.39 Å, half of the Mn1–Mn2 pairs at 3.54 Å and half of the Mn2–Mn2 pairs at 5.82 Å", "energy_meV_per_magnetic_atom": -6.6}, {"order": "spins opposed in all of the Mn2–Mn2 pairs at 3.34 Å, none at 3.39 Å, none of the Mn1–Mn2 pairs at 3.54 Å and half of the Mn2–Mn2 pairs at 5.82 Å", "energy_meV_per_magnetic_atom": -4.0}, {"order": "parallel spins", "energy_meV_per_magnetic_atom": 0}]}, "structure": {"cell": {"a": 11.63, "b": 6.73, "c": 6.217, "beta": 109.22}, "sites": [["Co", "4i", 0.2515, 0, 0.5117], ["Mn", "2a", 0, 0, 0], ["Mn", "4h", 0, 0.252, 0.5], ["S", "4i", 0.122, 0, 0.7261], ["S", "4i", 0.3738, 0, 0.2899], ["S", "8j", 0.1334, 0.241, 0.2902]], "relaxed_in": "r²SCAN", "starting_structure": "a calculated one from the Alexandria database"}, "ground_state": {"method": "r²SCAN", "program": "dft", "energy_above_hull_meV_per_atom": 56}, "notes_on_the_results": {"notes": ["By their coarse meshes of k-points, the list's energies can be several meV off.", "Spins are parallel out to 3.54 Å, and opposed in all of the Mn2–Mn2 pairs at 5.82 Å and in all of the Mn1–Mn2 pairs at 5.86 Å. The spins form alternating (100) layers, 5.5 Å apart.", "This is the lowest state found from 18 collinear starts. The list's distances and energies, per Mn, are from rougher runs with fewer k-points, on the structure relaxed from parallel spins. With the full k-points, and relaxed only where that promised a gain, this state lies 15.4 meV per Mn below parallel spins. Relaxing this order promised next to no gain, so its structure is the one to which the parallel start relaxed. The list leaves out further states, from −3.5 up.", "Without a U, the gap in r²SCAN of a compound with moments on an open d shell can be several times too narrow."]}}